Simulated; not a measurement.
{"formula": "Sb(SO4)F3", "space_group": "P2_12_12_1", "property": "electric field gradients and quadrupole couplings", "method": {"name": "r²SCAN+rVV10", "program": "dft", "known_error": "In our tests on 74 crystals, 83 quadrupole couplings of various elements lay typically 10% from the measured ones, and within 25% four times in five, though small ones can be far off."}, "notes": ["The gradients are for atoms at rest. Vzz is the tensor's principal value of largest size. A coupling is the size of eQVzz/h, for the isotope's tabulated quadrupole moment Q (Stone, IAEA, INDC(NDS)-0833, 2021). A site's number counts its element's sites in the structure's order.", "Spin–orbit coupling is left out, which can move the gradients at and beside Sb. In our tests it moved some heavy elements' by next to nothing, and Bi's in Bi₂Se₃ by over half.", "The remaining notes are on the crystal's structure and ground state.", "The gap in r²SCAN+rVV10 is typically 20 to 30% too narrow, by our tests."], "caution": "Some of these results are doubtful; see the notes after them.", "structure": {"cell": {"a": 5.706, "b": 8.361, "c": 10.012}, "sites": [["Sb", "4a", 0.2206, -0.0131, 0.5708], ["S", "4a", 0.0438, 0.8034, 0.8311], ["O", "4a", 0.1804, 0.2086, 0.6534], ["O", "4a", 0.0385, 0.923, 0.9445], ["O", "4a", 0.0085, 0.401, 0.7924], ["O", "4a", 0.2498, 0.2895, 0.3249], ["F", "4a", 0.0358, 1.04, 0.1906], ["F", "4a", 0.2401, 0.2141, -0.0061], ["F", "4a", 0.0309, 0.535, 1.0399]], "relaxed_in": "r²SCAN+rVV10", "starting_structure": "a calculated one from the Materials Project"}, "values": {"sites": {"Sb": {"Vzz_1e21_V_per_m2": 14.8, "asymmetry": 0.99, "isotope": "121Sb", "quadrupole_coupling_size_MHz": 194, "highest_NQR_line_MHz": 51.4}, "S": {"Vzz_1e21_V_per_m2": -4.34, "asymmetry": 0.32, "isotope": "33S", "quadrupole_coupling_size_MHz": 7.28, "highest_NQR_line_MHz": 3.7}, "O1": {"Vzz_1e21_V_per_m2": 15.7, "asymmetry": 0.4, "isotope": "17O", "quadrupole_coupling_size_MHz": 9.73, "highest_NQR_line_MHz": 2.83}, "O2": {"Vzz_1e21_V_per_m2": 16.0, "asymmetry": 0.32, "isotope": "17O", "quadrupole_coupling_size_MHz": 9.92, "highest_NQR_line_MHz": 2.92}, "O3": {"Vzz_1e21_V_per_m2": 15.8, "asymmetry": 0.42, "isotope": "17O", "quadrupole_coupling_size_MHz": 9.76, "highest_NQR_line_MHz": 2.83}, "O4": {"Vzz_1e21_V_per_m2": 11.6, "asymmetry": 0.03, "isotope": "17O", "quadrupole_coupling_size_MHz": 7.16, "highest_NQR_line_MHz": 2.15}, "F1": {"Vzz_1e21_V_per_m2": 18.5, "asymmetry": 0.07}, "F2": {"Vzz_1e21_V_per_m2": 17.1, "asymmetry": 0.06}, "F3": {"Vzz_1e21_V_per_m2": 18.0, "asymmetry": 0.02}}}, "ground_state": {"method": "r²SCAN+rVV10", "program": "dft", "energy_above_hull_meV_per_atom": 0, "magnetic_order": "none"}, "notes_on_the_results": {"notes": ["By Löwdin's projections, Sb's p orbital along the axis of Vzz holds 0.54 electrons, and the two across it 0.50 each on average. These counts move charge from anions to cations, so they compare only between sites with like neighbours, and to about 0.03 electron. In our tests an imbalance of under 0.2 electron followed the gradient poorly.", "Where the asymmetry is near 1, Vzz's sign and axis say little.", "The remaining notes are on the crystal's structure and ground state.", "The crystal's relaxation moved far from the starting structure.", "The crystal's strongest bonds, judged by their lengths, formed chains before its relaxation, and now form a three-dimensional network."]}, "run_times": {"this_property": ["r²SCAN+rVV10 single point with electric field gradients (36 atoms, 90 k-points): 17 s on 16 vCPUs (AMD EPYC).", "r²SCAN+rVV10 single point (36 atoms, 90 k-points): 30 s on 16 vCPUs (AMD EPYC).", "Together these used 13 vCPU-minutes."]}}